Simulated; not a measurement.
{"formula": "Rb4TlZn3F12", "space_group": "Im-3m", "property": "magnetic ground state among collinear orders", "method": {"name": "r²SCAN", "program": "dft", "known_error": "On insulators without a U in our tests, it told rightly whether a magnet has a net moment or is an antiferromagnet in 124 of 135, missed measured ordered moments by 0.4 μB on average, and gave an order to 9 of 22 that really have none. Its competing phases and elements may have used any of our builds. Put on one zero, their energies agreed within 0.13 meV per atom in nine of ten, but about one magnetic run in fifty ended in another state."}, "notes": ["The moments are spins alone, and a site's is that within a sphere whose radius is about 0.4 of its atom's shortest bond.", "A label such as F2 counts that element's sites, in the structure's order.", "The values with spin–orbit coupling rest on a further run, with no atom moved and the spins started along c. All the others leave it out."], "caution": "Some of these results are doubtful; see the notes after them.", "structure": {"cell": {"a": 8.507}, "sites": [["Rb", "8c", 0.25, 0.25, 0.25], ["Tl", "2a", 0, 0, 0], ["Zn", "6b", 0, 0.5, 0.5], ["F", "12d", 0.25, 0, 0.5], ["F", "12e", 0.2726, 0, 0]], "relaxed_in": "r²SCAN", "starting_structure": "a calculated one from the Alexandria database"}, "values": {"magnetic_order": "antiferromagnetic", "kind_of_order_is_decided_in_this_method": true, "net_moment_μB_per_formula_unit": 0.0, "site_moments_μB": {"Tl": [0.19, -0.19], "F2": [0.06, -0.06]}, "with_spin_orbit": {"sizes_of_spin_moments_μB": {"Tl": 0.18}}, "without_it_on_the_same_k_points": {"sizes_of_spin_moments_μB": {"Tl": 0.18}}, "list_of_orders": [{"order": "the ground state's order (spins opposed in all of the Tl–Tl pairs at 7.37 Å)", "energy_meV_per_magnetic_atom": -36}, {"order": "spins opposed in half of the Tl–Tl pairs at 7.37 Å", "energy_meV_per_magnetic_atom": -17.2}, {"order": "parallel spins", "energy_meV_per_magnetic_atom": 0}, {"order": "no moments", "energy_meV_per_magnetic_atom": 46}]}, "ground_state": {"method": "r²SCAN", "program": "dft", "energy_above_hull_meV_per_atom": 56}, "notes_on_the_results": {"notes": ["By their coarse meshes of k-points, the list's energies can be several meV off.", "Spins are opposed in all of the Tl–Tl pairs at 7.37 Å and in none at 8.51 Å. The spins form alternating (100) layers, 4.3 Å apart. With its spins parallel, the net moment is 0.84 μB per formula unit, which counts the spin outside the spheres too.", "This is the lowest state found from four collinear starts. The list's distances and energies, per Tl, are from rougher runs with fewer k-points, on the structure relaxed from parallel spins. With the full k-points, and relaxed only where that promised a gain, this state lies 31 meV per Tl below parallel spins. Relaxing this order promised next to no gain, so its structure is the one to which the parallel start relaxed. In the list, the states at −17.2, 0 and +46 are metals.", "The ground state's band edges weren't searched for again with spin–orbit coupling, so its gap with that may be too wide.", "In r²SCAN, a gap as narrow as this crystal's is often half the real one, or less.", "By the formula's charges, its Tl has a partly filled s shell, so in the real crystal those ions may split into two valences, and have no moments. In our tests the lowest forms of BaBiO₃, SrBiO₃ and BiO₂ had two Bi sites and no moments."]}}